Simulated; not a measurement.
{"material": "amorphous Sn₇₁Hf₂₉ oxide", "nominal_atomic_percent": {"Hf": 9.67, "O": 66.67, "Sn": 23.67}, "how_its_cells_were_made": "The learned potential PET-MAD-S 1.6 cooled 6 melts of about 102 atoms (starting temperature 3800 to 4500 K) at 86 to 250 K/ps, with its pressure corrected to DFT's, to 45% of their starting temperature, and then to 300 K in a few ps. VASP, in r²SCAN+rVV10 without spin, then relaxed each glass's atoms and volume at 0 K. Springs kept the hot anions from pairing. So fast a quench leaves more disorder than a real glass has, and the composition may really crystallise or unmix.", "cell": "Number 2 of 6. One cell's values scatter about the glass's.", "atoms_in_the_cell": {"Hf": 10, "O": 68, "Sn": 24}, "structure": {"method": "A learned potential's quench, last relaxed in r²SCAN+rVV10 by our DFT code.", "cubic_cell_side_angstrom": 10.903, "positions_angstrom": {"Hf": [[2.97, 8.26, 10.62], [2.76, 5.5, 8.63], [10.85, 3.56, 8.77], [7.78, 0.41, 4.05], [5.87, 8.99, 5.04], [1.6, 1.41, 3.72], [5.34, 5.87, 10.87], [8.33, 3.61, 3.19], [0.86, 8.29, 7.93], [0.6, 6.26, 2.6]], "O": [[7.65, 3.87, 1.24], [3.33, 6.25, 10.56], [1.05, 8.46, 9.98], [6.64, 7.14, 4.47], [9.74, 7.87, 8.59], [7.35, 4.66, 7.83], [4.82, 4.85, 1.63], [8.62, 10.58, 7.77], [1.09, 1.34, 5.74], [1.05, 3.79, 7.01], [3.04, 7.84, 8.47], [8.08, 9.16, 5.12], [3.67, 0.86, 7.21], [0.4, 5.31, 4.38], [4.86, 7.43, 6.22], [9.41, 6.97, 6.21], [1.51, 8.3, 1.48], [9.61, 0.35, 4.92], [9.76, 4.77, 7.37], [4.18, 5.45, 4.11], [4.98, 5.77, 8.69], [2.76, 1.93, 10.84], [10.0, 4.61, 2.19], [8.12, 2.29, 4.84], [1.63, 4.23, 9.75], [3.19, 2.55, 4.8], [9.64, 4.87, 9.9], [0.78, 10.35, 8.26], [7.41, 6.15, 10.37], [0.86, 6.22, 8.25], [2.76, 5.5, 6.53], [1.17, 1.87, 8.41], [2.18, 7.23, 3.55], [9.68, 10.07, 2.26], [7.62, 9.17, 10.82], [4.97, 2.12, 1.92], [6.34, 0.89, 8.94], [10.09, 7.67, 3.59], [0.89, 10.88, 0.76], [6.27, 2.62, 6.83], [5.78, 9.55, 7.13], [4.04, 9.19, 1.39], [3.04, 0.28, 2.72], [8.27, 1.56, 10.74], [1.69, 5.22, 1.44], [10.84, 1.85, 2.74], [5.13, 8.09, 10.14], [2.41, 2.9, 2.49], [10.89, 2.45, 10.81], [3.19, 10.36, 10.19], [1.22, 10.16, 3.94], [6.56, 9.77, 3.06], [1.45, 7.63, 6.07], [9.8, 10.51, 10.39], [6.25, 3.9, 3.64], [7.91, 5.85, 2.69], [5.71, 3.66, 10.28], [8.52, 4.71, 4.94], [5.82, 0.24, 0.53], [3.67, 3.59, 8.07], [7.24, 7.5, 7.84], [5.82, 7.18, 1.55], [10.1, 7.09, 1.0], [7.99, 1.59, 2.39], [10.55, 9.39, 6.35], [6.16, 0.24, 5.22], [4.03, 8.81, 4.33], [9.54, 2.2, 7.57]], "Sn": [[10.53, 0.53, 6.91], [3.88, 0.59, 0.94], [8.85, 5.49, 0.77], [7.89, 10.78, 9.68], [1.6, 3.43, 0.72], [8.67, 8.71, 7.04], [8.59, 6.67, 4.46], [6.12, 9.14, 1.17], [8.28, 3.43, 6.49], [5.87, 5.87, 3.09], [4.21, 3.52, 3.25], [8.6, 6.11, 8.61], [5.61, 0.68, 7.13], [9.93, 1.02, 1.13], [10.65, 9.0, 0.59], [3.21, 6.91, 5.24], [2.65, 9.14, 2.94], [5.61, 3.81, 8.31], [10.3, 9.5, 4.25], [1.53, 0.52, 9.82], [2.54, 2.43, 6.78], [0.55, 5.64, 6.28], [6.59, 2.28, 0.7], [5.19, 7.84, 8.14]]}}, "density": {"method": "The volume that VASP's r²SCAN+rVV10 gave after the learned potential's quench.", "known_error": "It was 4% from the measured density (root mean square) in 45 oxide glasses and dense films.", "g_per_cm3": 7.33}, "thermal_conductivity": {"method": "Calculated by the harmonic theory of Allen and Feldman, in r²SCAN+rVV10 without spin, by our plane-wave PAW DFT code. That relaxed the cell's atoms again at its volume, to 0.003 eV/Å, and found its force constants by perturbation theory, at 500 eV and Γ. They were interpolated to 4×4×4 wavevectors, with the long-ranged forces of the Born charges. A mode's diffusivity sums its couplings to the others by the heat flux, and we gave that sum's delta function a Gaussian's standard deviation of 1.1 meV, which is four spacings of the lower half of the modes. The modes have Bose–Einstein statistics, and the structure is frozen at every temperature. Anharmonicity, the long free paths of sound waves, any electrons' heat and a film's interfaces are left out.", "known_error": "It usually reads low, and it failed its check on films. For about 55 bulk oxide glasses at room temperature, it gave a median 0.8 of the measured value, and 0.65 to 1.1 for eight in ten. About a quarter of those were measured as diffusivities, which we multiplied by our own heat capacities. For 19 oxide and nitride films the median was 0.8 too, but that range was 0.5 to 1.6, and it predicted the changes between one laboratory's films no better than assuming none. In–Zn and In–Ga–Zn oxides read 0.45 to 0.75, and no oxide of Hf or Zr could be checked. Other temperatures are nearly unchecked, and the cold values can be much lower still, as Si₃N₄'s was at 100 K.", "at_300_k_w_per_m_k": 0.815, "along_x_y_and_z_at_300_k_w_per_m_k": [0.772, 0.846, 0.827], "by_temperature_w_per_m_k": {"100 K": 0.418, "150 K": 0.567, "200 K": 0.677, "250 K": 0.757, "300 K": 0.815, "400 K": 0.888, "500 K": 0.929, "600 K": 0.953}}, "dielectric_response": {"method": "Perturbation theory in r²SCAN+rVV10 by our DFT code, on a shifted 2×2×2 mesh, with the ions' part from the harmonic modes at Γ. One soft mode can dominate that part in a cell.", "known_error": "These weren't themselves checked against measurements. In 356 oxide cells both constants were a median 2% above those of a method in VASP, whose static constant erred by about 25% against measured oxides. That one was 1.6 to 1.8 times too high for five of nine films with much La or Zr, and only 0.4 to 0.6 of the four highest measured constants, those of Nb₂O₅, SrTa₂O₆, LaLuO₃ and a bismuth borate.", "electronic_dielectric_constant": 4.24, "static_dielectric_constant": 15.8, "mean_born_charges_e": {"Hf": 4.84, "O": -2.19, "Sn": 4.18}}, "notes_on_the_results": {"remarks": ["1 of the 6 melts showed Bragg peaks at first, and ended amorphous only when cooled again, faster."]}, "run_times": ["r²SCAN+rVV10 relaxation, perturbation theory with a field and Allen–Feldman sums in our DFT code (102 atoms): 677 s on 16 vCPUs (AMD EPYC)."]}